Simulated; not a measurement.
{"formula": "K2As3", "space_group": "Fmmm", "property": "relaxed structure and formation energy", "method": {"name": "r²SCAN+rVV10", "program": "dft"}, "notes": ["A learned potential took the relaxation's first steps, and DFT finished it. No distortion of lower symmetry was looked for, except any that an order of spins or orbitals brings, so the crystal may be unstable against one.", "The hull is built from a list of measured and predicted phases of these elements, in the same method. Most of those were relaxed by a learned potential and then loosely by DFT, which in a few left the potential's cell as it was.", "A label such as K1 counts that element's sites, in the structure's order.", "The formation energy is relative to bcc K and grey As."], "caution": "Some of these results are doubtful; see the notes after them.", "values": {"formation_energy_eV_per_atom": -0.531, "energy_above_hull_meV_per_atom": 0, "cohesive_energy_eV_per_atom": 2.74, "band_gap_eV": 0.6, "gap_is_direct": false, "least_direct_gap_eV": 0.65, "density_g_per_cm3": 3.27, "volume_Å3_per_atom": 30.81, "magnetic_order": "none", "dimensions_of_bonding": 3, "is_polar": false, "nearest_neighbours_Å": {"As–As": 2.39, "K–As": 3.45}, "neighbours": {"K1": "8 As (4 at 3.48 and 4 at 3.49 Å)", "K2": "10 As (6 at 3.45 and 4 at 3.49 Å)", "As1": "2 As at 2.39 Å (120° apart) and 6 K (2 at 3.45 and 4 at 3.49 Å)", "As2": "2 As at 2.39 Å (120° apart) and 6 K (2 at 3.45, 2 at 3.48 and 2 at 3.49 Å)"}, "lowest_mixture_of_other_formulas": [{"formula": "KAs", "space_group": "P2_12_12_1", "share_of_atoms": 0.5, "formation_energy_eV_per_atom": -0.592, "structure_is_from": "the Materials Project"}, {"formula": "K3As7", "space_group": "Pbca", "share_of_atoms": 0.5, "formation_energy_eV_per_atom": -0.446, "structure_is_from": "the Materials Project"}], "energy_above_that_mixture_meV_per_atom": -12}, "structure": {"cell": {"a": 8.597, "b": 9.781, "c": 14.655}, "sites": [["K", "8f", 0.25, 0.25, 0.25], ["K", "8h", 0, 0.2457, 0], ["As", "8i", 0, 0, 0.3366], ["As", "16n", 0.2411, 0, 0.4185]], "relaxed_in": "r²SCAN+rVV10", "before_relaxation": {"source": "a calculated one, made by putting other elements into a structure from the Materials Project or the Crystallography Open Database and relaxing it with the learned potential PET-OMat", "space_group": "Fmmm", "cell": {"a": 9.156, "b": 9.609, "c": 15.279}, "sites": [["K", "8f", 0.25, 0.25, 0.25], ["K", "8h", 0, 0.239, 0], ["As", "8i", 0, 0, 0.3403], ["As", "16n", 0.2295, 0, 0.4208]]}}, "notes_on_the_results": {"notes": ["With a gap as narrow as this crystal's, r²SCAN+rVV10 can put the wrong valley lowest, as it does in Ge.", "Another structure of this formula, one built by analogy with a form of K₂P₃, in space group Fddd, is level with the crystal, and has nearly the same volume.", "The relaxed crystal is itself among the listed phases, one built by analogy with a form of Rb₂As₃.", "No moments survive from a start with parallel spins.", "The band gap is indirect, from the zone-boundary point k = (0, 1, 0) to a point near k = (0.16, 1, 0). At their nearest, the two edges' k-points lie 0.12 Å⁻¹ apart. The least direct gap lies at the zone-boundary point k = (0, 1, 0). Here k is in the reciprocal axes of the conventional cell.", "At its size, the gap in r²SCAN+rVV10 is typically 20 to 40% too narrow, by our tests, and can be under half the real one."], "on_the_method": {"known_error": "On compounds with a large volume per atom in our tests, it missed measured formation enthalpies by 0.06 eV per atom and volumes by 1.7% on average. Its competing phases and elements may have used any of our builds. Put on one zero, their energies agreed within 0.13 meV per atom in nine of ten, but about one magnetic run in fifty ended in another state."}}, "run_times": {"relaxation_and_ground_state": ["r²SCAN+rVV10 single point, 2 runs (10 atoms): 14 s (147 k-points) and 21 s (32 k-points, spin-polarised) on 4 vCPUs (Intel Xeon).", "r²SCAN+rVV10 relaxation (10 atoms, 75 k-points, 6 steps): 12 s on 16 vCPUs (Intel Xeon).", "r²SCAN+rVV10 single point with band energies (10 atoms, 75 k-points, bands at 73 k-points): 16 s on 16 vCPUs (Intel Xeon).", "r²SCAN+rVV10 single point with band energies (10 atoms, 75 k-points, bands at 20 k-points): 21 s on 4 vCPUs (Intel Xeon).", "Together these used 11 vCPU-minutes."]}}